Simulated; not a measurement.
{"formula": "Ag2HfTeO6", "space_group": "R3", "property": "band gap under pressure", "method": {"name": "r²SCAN, from cells of slightly less and more volume with the shape and atoms relaxed, at 0 K", "program": "dft", "known_error": "In our tests of r²SCAN on nine mostly stiff crystals without moments, the gap's dE/d ln V was on average 1.0 eV from the measured one and its dE/dP 7 meV per GPa, though a soft crystal's error per GPa can be many times that."}, "notes": ["The slopes leave out spin–orbit coupling, which can change them.", "The remaining notes are on the crystal's structure and ground state.", "r²SCAN puts Cu's and Ag's filled d levels too high, so such a compound's gap is typically 0.8 to 1.5 eV too narrow, and can close."], "caution": "Some of these results are doubtful; see the notes after them.", "values": {"gap_slope_with_pressure_meV_per_GPa": -12.3, "gap_slope_with_log_volume_eV": 1.07, "least_direct_gap_slope_with_log_volume_eV": 1.26, "hydrostatic_bulk_modulus_GPa": 86.7}, "structure": {"cell": {"a": 5.444, "c": 16.259}, "sites": [["Ag", "3a", 0, 0, 0], ["Ag", "3a", 0, 0, 0.2729], ["Hf", "3a", 0, 0, 0.4749], ["Te", "3a", 0, 0, 0.7951], ["O", "9b", 0.0625, 0.6991, 0.5335], ["O", "9b", 0.0658, 0.344, 0.398]], "relaxed_in": "r²SCAN", "starting_structure": "a calculated one, made by putting other elements into a structure from the Materials Project or the Crystallography Open Database and relaxing it with the learned potential PET-OMat"}, "ground_state": {"method": "r²SCAN", "program": "dft", "energy_above_hull_meV_per_atom": 42, "band_gap_eV": 1.18, "band_gap_with_spin_orbit_eV": 1.14, "magnetic_order": "none"}, "notes_on_the_results": {"notes": ["With 2% less and more volume (steps of 0.02 in ln V), and the shape and atoms relaxed, the pressure changes by +1.81 and −1.66 GPa, which is a bulk modulus of 86.7 GPa. Each 1% of volume changes a by 0.11% and c by 0.77%.", "The r²SCAN gap changes by −18 meV when squeezed and by +25 meV when stretched, so dE/d ln V is 1.07 eV and dE/dP is −12.3 meV per GPa.", "The least direct gap changes by −21 meV when squeezed and by +29 meV when stretched, so its dE/d ln V is 1.26 eV and its dE/dP is −14.5 meV per GPa.", "In this method a strain lowers the structure's energy, so it is mechanically unstable, and these results are for it with its symmetry kept."]}, "run_times": {"this_property": ["r²SCAN relaxation in a fixed cell, 7 runs (10 atoms, 320 k-points): from 8 s (3 steps) to 17 s (4 steps) on 16 vCPUs (AMD EPYC), summing to 95 s.", "r²SCAN single point with band energies, 3 runs (10 atoms, 81 k-points, bands at 54 k-points): 13 to 14 s each on 4 vCPUs (AMD EPYC), summing to 41 s.", "Together these used 28 vCPU-minutes."]}}